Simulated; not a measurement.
{"formula": "MnFe3B4", "space_group": "Pmm2", "property": "electric field gradients and quadrupole couplings", "method": {"name": "r²SCAN", "program": "dft", "known_error": "In our tests on 74 crystals, none a known magnet or with a U, 83 quadrupole couplings lay typically 10% from the measured ones, but small ones can be far off, and in four salts with nearly degenerate d orbitals Fe's Mössbauer splittings were mostly 1.6 to 3 times too large."}, "notes": ["The gradients are for atoms at rest. Vzz is the tensor's principal value of largest size. A coupling is the size of eQVzz/h, for the isotope's tabulated quadrupole moment Q (Stone, IAEA, INDC(NDS)-0833, 2021). A site's number counts its element's sites in the structure's order.", "At Mn, Fe1, Fe2 and Fe3, a coarser mesh of k-points may change the gradient by up to a quarter, or by 0.04 × 10²¹ V/m² where it is small.", "The gradients are those of the magnetic state, whose order, uneven filling of the orbitals or slight distortion can give a site a gradient or an asymmetry that the structure's symmetry forbids. Where it makes a site's atoms differ, the largest is given. An NQR line leaves out the hyperfine field of that order, which would split it.", "The remaining notes are on the crystal's structure and ground state.", "r²SCAN puts the magnetic metals Cr, Fe and Co too low in energy beside many of their compounds, so one that has been made can seem unstable, most of all where that element is among its competing phases.", "r²SCAN can give a metal moments that are too large, or that the real one lacks, and can choose the wrong order."], "caution": "Some of these results are doubtful; see the notes after them.", "structure": {"cell": {"a": 2.926, "b": 2.935, "c": 7.627}, "sites": [["Mn", "1a", 0, 0, 0], ["Fe", "1b", 0, 0.5, 0.4998], ["Fe", "1c", 0.5, 0, 0.2937], ["Fe", "1d", 0.5, 0.5, 0.7914], ["B", "1a", 0, 0, 0.7121], ["B", "1b", 0, 0.5, 0.2133], ["B", "1c", 0.5, 0, 0.5802], ["B", "1d", 0.5, 0.5, 0.0807]], "relaxed_in": "r²SCAN", "starting_structure": "a guess, made by putting other elements into another crystal's structure, and relaxing or resizing it with learned potentials"}, "values": {"sites": {"Mn": {"Vzz_1e21_V_per_m2": 0.58, "asymmetry": 0.08, "isotope": "55Mn", "quadrupole_coupling_size_MHz": 4.63, "highest_NQR_line_MHz": 1.39}, "Fe1": {"Vzz_1e21_V_per_m2": -2.15, "asymmetry": 0.09}, "Fe2": {"Vzz_1e21_V_per_m2": -2.46, "asymmetry": 0.79}, "Fe3": {"Vzz_1e21_V_per_m2": -2.09, "asymmetry": 0.11}, "B1": {"Vzz_1e21_V_per_m2": 0.33, "asymmetry": 0.55, "Vzz_axis": "along b", "isotope": "11B", "quadrupole_coupling_size_MHz": 0.322, "highest_NQR_line_MHz": 0.169}, "B2": {"Vzz_1e21_V_per_m2": 0.21, "asymmetry": 0.36, "Vzz_axis": "along b", "isotope": "11B", "quadrupole_coupling_size_MHz": 0.21, "highest_NQR_line_MHz": 0.107}, "B3": {"Vzz_1e21_V_per_m2": 0.28, "asymmetry": 0.84, "Vzz_axis": "along b", "isotope": "11B", "quadrupole_coupling_size_MHz": 0.278, "highest_NQR_line_MHz": 0.155}, "B4": {"Vzz_1e21_V_per_m2": -0.28, "asymmetry": 0.01, "Vzz_axis": "along a", "isotope": "11B", "quadrupole_coupling_size_MHz": 0.276, "highest_NQR_line_MHz": 0.138}}}, "ground_state": {"method": "r²SCAN", "program": "dft", "energy_above_hull_meV_per_atom": 2, "magnetic_order": "ferromagnetic"}, "notes_on_the_results": {"notes": ["By Löwdin's projections, B1's p orbital along the axis of Vzz holds 0.94 electrons, and the two across it 0.94 each on average; B3's p orbital along the axis of Vzz holds 0.94 electrons, and the two across it 0.94 each on average; B4's p orbital along the axis of Vzz holds 0.90 electrons, and the two across it 0.95 each on average. These counts move charge from anions to cations, so they compare only between sites with like neighbours, and to about 0.03 electron. In our tests an imbalance of under 0.2 electron followed the gradient poorly.", "Where the asymmetry is near 1, Vzz's sign and axis say little."]}, "run_times": {"this_property": ["r²SCAN single point with electric field gradients, 2 runs (8 atoms, spin-polarised): 60 s (2,700 k-points) and 2.8 min (6,048 k-points) on 16 vCPUs (AMD EPYC).", "r²SCAN single point (8 atoms, 1,300 k-points, spin-polarised): 37 s on 16 vCPUs (AMD EPYC).", "Together these used 71 vCPU-minutes."]}}